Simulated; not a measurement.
{"material": "amorphous Ta₀.₇Ho₀.₃O₂.₂ on Ge", "family": "amorphous insulators on silicon, germanium and other cubic channels", "design": {"channel": "Ge", "host": "Ta", "guest": "Ho", "share": 0.3, "nitrogen": 0}, "what": "one periodic stack of amorphous Ta₀.₇Ho₀.₃O₂.₂ and Ge(001), with two interfaces", "formula": "Ho12Ta28Ge88O104", "method": "A stack is periodic, with two abrupt interfaces on Ge(001), and has no native oxide, interlayer, hydrogen or fixed charge. The insulator has just enough extra anions to take the electrons of the faces' cut bonds. The insulator was melted and quenched between the faces by the learned potential PET-MAD, with every mass set to 25 u, under restraints that keep the channel whole, its back bonds free of anions, the anions apart and the film unpolarised. Then r²SCAN relaxed it for up to about eight steps at one k-point, with the channel's inner planes held, and lined up the two sides by the potentials at their atoms. The insulator's edges are medians over 6 cells of the glass alone, which PET-MAD quenched and r²SCAN relaxed. They are from PBE0 with 1/ε∞ of exact exchange, in one snapshot of PET-MAD's zero-point and 300 K vibrations. The channel's edges are HSE06's at r²SCAN's lattice, with the valence edge raised as spin–orbit coupling raises r²SCAN's. The code is our DFT code, but for the channel's lattice and spin–orbit shift and the glass's ε∞, which are VASP's.", "check_against_measurements": {"summary": "This method failed its check, against internal photoemission from one group on 12 channels and photoemission from seven groups on silicon. Between channels, a change in the insulator's conduction edge over the channel's valence edge was 0.68 eV off (root mean square), where 0.5 was allowed and predicting no change gives 0.70. A change of insulator was 0.69 eV off for electrons, against 0.64, and 0.87 for holes, against 0.92. Without silica, both were about twice as far off as predicting no change. Against internal photoemission, the conduction edges of insulators other than silica lay 0.5 eV too low on silicon, on average, and 0.5 eV too high on germanium. Barriers for holes were 0.7 eV too high on average, and Al₂O₃'s and HfO₂'s on silicon 0.9 to 2.3 eV too high. Nine of the alloy channels weren't compared, SiGe among them. The channel's gap, which the barrier for electrons subtracts, is unchecked, as are the density, the permittivity and the bonds.", "properties": {}}, "known_limit": "Where our DFT code holds a lanthanide's 4f shell in the core, it uses pslibrary's PAW files with an added f projector. That projector was set by agreement with VASP, so a repeat in VASP isn't wholly independent.", "caveats": ["The potential feels no long-range field, and it sets where the ions near the interface end up, and so the interface's dipole. Melting eight pairs again in r²SCAN moved their mean barriers by up to 0.7 eV, and the standard errors leave that out.", "A stack has a gap if r²SCAN gives it over 0.3 eV at its one k-point. The others are averaged in, and the mean is unsound if they are the majority.", "The learned potential treated Ho as Y. DFT has Ho with its 4f shell in the core, so the edges leave out any 4f levels.", "By our own rule, a cell is partly crystallised if its cations' strongest Bragg peak is over half a perfect crystal's. Glassy ones have 0.15 to 0.4 of it, and some lie between.", "The hybrid's gaps of these glasses can miss those of real films by about 2 eV either way. Silica's is 9.9 eV against a measured 8.9 (Afanas'ev and Stesmans, 2000)."], "this_stack": {"electron_barrier_ev": 1.668, "hole_barrier_ev": 3.481, "r2scan_gap_at_one_k_point_ev": 0.744}, "mean_of_all_stacks": {"electron_barrier_ev": 1.82, "hole_barrier_ev": 3.329, "percent_with_a_gap": 100.0}, "partly_crystallised": false, "strongest_bragg_peak_of_the_cations": 0.225, "mean_atom_of_the_channel_faces": {"bonds_to_insulator_anions": 2.062, "bonds_to_insulator_cations": 0.0, "bonds_along_the_face": 0.0, "share_with_under_four_bonds": 0.0}, "largest_force_left_ev_angstrom": 0.147, "quench_ps": 14.1, "structure_from_learned_potential": {"lattice_angstrom": [[11.361, 0.0, 0.0], [0.0, 11.361, 0.0], [0.0, 0.0, 33.492]], "sites_fractional": [["Ge", 0.0143, 0.017, 0.4252], ["Ge", 0.2281, 0.2211, 0.4295], ["Ge", 0.0382, 0.5319, 0.4236], ["Ge", 0.2404, 0.7385, 0.4288], ["Ge", 0.5262, 0.0337, 0.4363], ["Ge", 0.753, 0.2131, 0.4253], ["Ge", 0.5166, 0.5001, 0.4284], ["Ge", 0.7311, 0.7298, 0.4203], ["Ge", 0.1365, 0.3745, 0.3848], ["Ge", 0.3751, 0.1163, 0.3861], ["Ge", 0.1279, 0.8742, 0.3848], ["Ge", 0.38, 0.6227, 0.3859], ["Ge", 0.6271, 0.36, 0.3862], ["Ge", 0.8871, 0.1214, 0.3781], ["Ge", 0.6165, 0.8821, 0.3835], ["Ge", 0.8833, 0.6254, 0.3821], ["Ge", 0.006, 0.2575, 0.3398], ["Ge", 0.2512, 0.9969, 0.3411], ["Ge", 0.0024, 0.7541, 0.3402], ["Ge", 0.2555, 0.5015, 0.3413], ["Ge", 0.4973, 0.2452, 0.3419], ["Ge", 0.7499, 0.9975, 0.3398], ["Ge", 0.4993, 0.7502, 0.3409], ["Ge", 0.7508, 0.494, 0.3422], ["Ge", 0.125, 0.125, 0.2968], ["Ge", 0.375, 0.375, 0.2968], ["Ge", 0.125, 0.625, 0.2968], ["Ge", 0.375, 0.875, 0.2968], ["Ge", 0.625, 0.125, 0.2968], ["Ge", 0.875, 0.375, 0.2968], ["Ge", 0.625, 0.625, 0.2968], ["Ge", 0.875, 0.875, 0.2968], ["Ge", 0.0, 0.0, 0.2544], ["Ge", 0.25, 0.25, 0.2544], ["Ge", 0.0, 0.5, 0.2544], ["Ge", 0.25, 0.75, 0.2544], ["Ge", 0.5, 0.0, 0.2544], ["Ge", 0.75, 0.25, 0.2544], ["Ge", 0.5, 0.5, 0.2544], ["Ge", 0.75, 0.75, 0.2544], ["Ge", 0.125, 0.375, 0.212], ["Ge", 0.375, 0.125, 0.212], ["Ge", 0.125, 0.875, 0.212], ["Ge", 0.375, 0.625, 0.212], ["Ge", 0.625, 0.375, 0.212], ["Ge", 0.875, 0.125, 0.212], ["Ge", 0.625, 0.875, 0.212], ["Ge", 0.875, 0.625, 0.212], ["Ge", 0.0, 0.25, 0.1696], ["Ge", 0.25, 0.0, 0.1696], ["Ge", 0.0, 0.75, 0.1696], ["Ge", 0.25, 0.5, 0.1696], ["Ge", 0.5, 0.25, 0.1696], ["Ge", 0.75, 0.0, 0.1696], ["Ge", 0.5, 0.75, 0.1696], ["Ge", 0.75, 0.5, 0.1696], ["Ge", 0.125, 0.125, 0.1272], ["Ge", 0.375, 0.375, 0.1272], ["Ge", 0.125, 0.625, 0.1272], ["Ge", 0.375, 0.875, 0.1272], ["Ge", 0.625, 0.125, 0.1272], ["Ge", 0.875, 0.375, 0.1272], ["Ge", 0.625, 0.625, 0.1272], ["Ge", 0.875, 0.875, 0.1272], ["Ge", 0.9977, 0.004, 0.0861], ["Ge", 0.2412, 0.2583, 0.0858], ["Ge", 0.9964, 0.5083, 0.0828], ["Ge", 0.2491, 0.746, 0.0848], ["Ge", 0.5073, 0.9995, 0.0858], ["Ge", 0.7445, 0.2552, 0.0847], ["Ge", 0.4955, 0.5098, 0.0844], ["Ge", 0.7443, 0.7552, 0.0823], ["Ge", 0.1296, 0.3912, 0.0406], ["Ge", 0.3802, 0.1343, 0.0515], ["Ge", 0.1171, 0.8708, 0.0468], ["Ge", 0.3746, 0.6315, 0.0391], ["Ge", 0.6226, 0.3887, 0.0437], ["Ge", 0.8797, 0.1372, 0.0448], ["Ge", 0.6266, 0.8872, 0.0374], ["Ge", 0.8718, 0.6373, 0.0393], ["Ge", 0.9785, 0.2847, 0.0031], ["Ge", 0.2652, 0.9916, 0.0171], ["Ge", 0.9784, 0.7844, 0.9985], ["Ge", 0.2715, 0.4907, 0.9943], ["Ge", 0.4742, 0.2778, 0.0082], ["Ge", 0.7786, 0.0073, 0.9986], ["Ge", 0.4685, 0.789, 0.9975], ["Ge", 0.7614, 0.4915, 0.999], ["O", 0.1392, 0.9515, 0.6806], ["O", 0.8309, 0.1896, 0.8204], ["O", 0.4759, 0.1902, 0.8921], ["Ta", 0.4514, 0.8255, 0.8988], ["Ta", 0.1853, 0.0921, 0.6528], ["O", 0.5285, 0.9328, 0.478], ["O", 0.4887, 0.7244, 0.5162], ["O", 0.7529, 0.759, 0.4724], ["O", 0.3483, 0.0314, 0.6511], ["Ta", 0.3936, 0.3522, 0.7285], ["O", 0.6682, 0.1151, 0.6906], ["O", 0.9731, 0.4655, 0.4663], ["O", 0.4251, 0.2031, 0.711], ["O", 0.3589, 0.8995, 0.988], ["O", 0.2912, 0.4249, 0.6924], ["O", 0.0651, 0.7466, 0.7602], ["O", 0.7099, 0.3642, 0.7818], ["Ta", 0.0384, 0.9713, 0.8518], ["Ta", 0.502, 0.0851, 0.6761], ["O", 0.7521, 0.5215, 0.7261], ["Ta", 0.3871, 0.3175, 0.6083], ["Ta", 0.7931, 0.0271, 0.718], ["O", 0.2326, 0.2629, 0.6204], ["O", 0.0358, 0.0708, 0.9044], ["O", 0.0152, 0.4517, 0.662], ["O", 0.7983, 0.7314, 0.7845], ["Ta", 0.6127, 0.038, 0.5763], ["O", 0.548, 0.1995, 0.9701], ["O", 0.2958, 0.8122, 0.4718], ["Ho", 0.5531, 0.2788, 0.8295], ["Ta", 0.0945, 0.4771, 0.8258], ["Ta", 0.5964, 0.1137, 0.925], ["O", 0.5241, 0.4415, 0.7061], ["O", 0.0368, 0.732, 0.9556], ["O", 0.5658, 0.9857, 0.6335], ["Ta", 0.3341, 0.1113, 0.8757], ["O", 0.3373, 0.6003, 0.7422], ["O", 0.2221, 0.5473, 0.9507], ["O", 0.7551, 0.0879, 0.9515], ["O", 0.8811, 0.9, 0.9829], ["O", 0.2921, 0.6928, 0.6346], ["O", 0.1292, 0.1958, 0.6906], ["O", 0.5448, 0.145, 0.5427], ["Ta", 0.6642, 0.7265, 0.8254], ["O", 0.5884, 0.0962, 0.8089], ["Ta", 0.4031, 0.857, 0.5137], ["O", 0.0127, 0.2339, 0.954], ["Ta", 0.3993, 0.1857, 0.509], ["O", 0.4923, 0.9191, 0.5643], ["O", 0.6847, 0.0741, 0.4407], ["O", 0.529, 0.7314, 0.8622], ["O", 0.9311, 0.9032, 0.7181], ["Ho", 0.9807, 0.9017, 0.6404], ["O", 0.1783, 0.0859, 0.8444], ["O", 0.4311, 0.7982, 0.688], ["Ho", 0.4215, 0.9847, 0.7898], ["Ta", 0.8686, 0.3014, 0.7785], ["O", 0.7801, 0.9813, 0.7745], ["O", 0.3849, 0.3029, 0.5529], ["O", 0.0838, 0.0479, 0.6134], ["Ta", 0.7167, 0.6965, 0.6138], ["O", 0.9229, 0.3879, 0.7304], ["O", 0.9809, 0.344, 0.5447], ["O", 0.6053, 0.4133, 0.8749], ["O", 0.7504, 0.629, 0.8627], ["O", 0.9379, 0.2497, 0.6188], ["O", 0.255, 0.0735, 0.7667], ["O", 0.1128, 0.5252, 0.7681], ["O", 0.8214, 0.2455, 0.4727], ["Ta", 0.1533, 0.1373, 0.9368], ["Ta", 0.5555, 0.8135, 0.7248], ["O", 0.9316, 0.9668, 0.4651], ["O", 0.2638, 0.0192, 0.9189], ["O", 0.4908, 0.2193, 0.6361], ["O", 0.1114, 0.1264, 0.4448], ["O", 0.1718, 0.3367, 0.8368], ["Ta", 0.1945, 0.2031, 0.7978], ["O", 0.2773, 0.8279, 0.7752], ["O", 0.2293, 0.6055, 0.8266], ["Ho", 0.1107, 0.3719, 0.7175], ["O", 0.4944, 0.1722, 0.4637], ["O", 0.2592, 0.3203, 0.762], ["O", 0.9148, 0.6512, 0.7025], ["O", 0.506, 0.7514, 0.9482], ["O", 0.7083, 0.1585, 0.604], ["O", 0.7886, 0.564, 0.6386], ["O", 0.491, 0.989, 0.7244], ["Ta", 0.8866, 0.3746, 0.5018], ["O", 0.076, 0.8269, 0.8684], ["O", 0.7109, 0.5277, 0.9497], ["O", 0.715, 0.6786, 0.5603], ["Ta", 0.7324, 0.4893, 0.8948], ["Ta", 0.197, 0.6895, 0.5897], ["Ho", 0.6393, 0.6088, 0.5037], ["Ta", 0.9083, 0.7549, 0.7434], ["O", 0.3063, 0.7695, 0.9014], ["O", 0.4081, 0.9625, 0.859], ["O", 0.8755, 0.0076, 0.8621], ["O", 0.558, 0.7071, 0.6301], ["O", 0.5346, 0.9677, 0.9255], ["O", 0.8417, 0.3729, 0.8948], ["O", 0.3725, 0.3713, 0.9842], ["O", 0.2467, 0.2378, 0.9075], ["O", 0.1627, 0.5347, 0.5788], ["Ta", 0.8095, 0.2007, 0.6441], ["O", 0.637, 0.6081, 0.4338], ["O", 0.735, 0.9721, 0.5493], ["O", 0.8604, 0.3763, 0.9878], ["O", 0.418, 0.4672, 0.6226], ["O", 0.047, 0.232, 0.7761], ["O", 0.9422, 0.4138, 0.8125], ["Ta", 0.6148, 0.4945, 0.7535], ["O", 0.3686, 0.187, 0.8237], ["O", 0.3398, 0.0384, 0.5164], ["O", 0.1362, 0.6327, 0.4476], ["O", 0.6918, 0.1475, 0.8791], ["O", 0.4861, 0.3837, 0.7776], ["Ho", 0.4202, 0.8481, 0.6215], ["Ho", 0.1364, 0.9363, 0.746], ["Ta", 0.2259, 0.6636, 0.7746], ["O", 0.5064, 0.4772, 0.479], ["O", 0.8448, 0.169, 0.7391], ["Ho", 0.4213, 0.5952, 0.676], ["O", 0.6009, 0.5912, 0.7988], ["O", 0.1783, 0.0993, 0.9912], ["O", 0.7037, 0.8719, 0.7095], ["O", 0.0257, 0.9671, 0.7972], ["Ho", 0.0735, 0.375, 0.6008], ["O", 0.0624, 0.7624, 0.6054], ["Ho", 0.7592, 0.9441, 0.4866], ["Ta", 0.8606, 0.483, 0.6829], ["O", 0.2779, 0.2624, 0.4776], ["O", 0.7714, 0.3441, 0.6693], ["Ho", 0.8745, 0.1819, 0.9012], ["O", 0.571, 0.6495, 0.724], ["Ho", 0.1413, 0.6723, 0.9077], ["O", 0.692, 0.8853, 0.8438], ["O", 0.546, 0.8251, 0.7818], ["O", 0.2935, 0.7981, 0.5599], ["Ta", 0.7395, 0.037, 0.8244], ["O", 0.8071, 0.8247, 0.6273], ["O", 0.0446, 0.5451, 0.8718], ["O", 0.7644, 0.4625, 0.518], ["O", 0.8769, 0.0581, 0.6671]]}, "structure_after_r2scan": {"lattice_angstrom": [[11.361, 0.0, 0.0], [0.0, 11.361, 0.0], [0.0, 0.0, 33.492]], "sites_fractional": [["Ge", 0.0063, 0.0142, 0.4216], ["Ge", 0.2196, 0.2189, 0.4265], ["Ge", 0.0327, 0.5305, 0.4206], ["Ge", 0.237, 0.7359, 0.4246], ["Ge", 0.52, 0.0313, 0.4322], ["Ge", 0.7488, 0.212, 0.4221], ["Ge", 0.5148, 0.5009, 0.4247], ["Ge", 0.729, 0.7294, 0.4173], ["Ge", 0.1315, 0.374, 0.3835], ["Ge", 0.3698, 0.1166, 0.3849], ["Ge", 0.1248, 0.8735, 0.3833], ["Ge", 0.378, 0.6215, 0.3838], ["Ge", 0.6232, 0.3581, 0.3847], ["Ge", 0.8826, 0.1214, 0.3756], ["Ge", 0.6141, 0.8814, 0.3822], ["Ge", 0.8808, 0.626, 0.3803], ["Ge", 0.0043, 0.2562, 0.3383], ["Ge", 0.249, 0.9961, 0.3398], ["Ge", 0.0017, 0.7528, 0.3386], ["Ge", 0.253, 0.4996, 0.3399], ["Ge", 0.4945, 0.2432, 0.3404], ["Ge", 0.7472, 0.9957, 0.3382], ["Ge", 0.4987, 0.7492, 0.3395], ["Ge", 0.7488, 0.4927, 0.3412], ["Ge", 0.125, 0.125, 0.2968], ["Ge", 0.375, 0.375, 0.2968], ["Ge", 0.125, 0.625, 0.2968], ["Ge", 0.375, 0.875, 0.2968], ["Ge", 0.625, 0.125, 0.2968], ["Ge", 0.875, 0.375, 0.2968], ["Ge", 0.625, 0.625, 0.2968], ["Ge", 0.875, 0.875, 0.2968], ["Ge", 0.0, 0.0, 0.2544], ["Ge", 0.25, 0.25, 0.2544], ["Ge", 0.0, 0.5, 0.2544], ["Ge", 0.25, 0.75, 0.2544], ["Ge", 0.5, 0.0, 0.2544], ["Ge", 0.75, 0.25, 0.2544], ["Ge", 0.5, 0.5, 0.2544], ["Ge", 0.75, 0.75, 0.2544], ["Ge", 0.125, 0.375, 0.212], ["Ge", 0.375, 0.125, 0.212], ["Ge", 0.125, 0.875, 0.212], ["Ge", 0.375, 0.625, 0.212], ["Ge", 0.625, 0.375, 0.212], ["Ge", 0.875, 0.125, 0.212], ["Ge", 0.625, 0.875, 0.212], ["Ge", 0.875, 0.625, 0.212], ["Ge", 0.0, 0.25, 0.1696], ["Ge", 0.25, 0.0, 0.1696], ["Ge", 0.0, 0.75, 0.1696], ["Ge", 0.25, 0.5, 0.1696], ["Ge", 0.5, 0.25, 0.1696], ["Ge", 0.75, 0.0, 0.1696], ["Ge", 0.5, 0.75, 0.1696], ["Ge", 0.75, 0.5, 0.1696], ["Ge", 0.125, 0.125, 0.1272], ["Ge", 0.375, 0.375, 0.1272], ["Ge", 0.125, 0.625, 0.1272], ["Ge", 0.375, 0.875, 0.1272], ["Ge", 0.625, 0.125, 0.1272], ["Ge", 0.875, 0.375, 0.1272], ["Ge", 0.625, 0.625, 0.1272], ["Ge", 0.875, 0.875, 0.1272], ["Ge", 0.9994, 0.0011, 0.0858], ["Ge", 0.2431, 0.2558, 0.0855], ["Ge", 0.9972, 0.5051, 0.0824], ["Ge", 0.2492, 0.7443, 0.0845], ["Ge", 0.5078, 0.9986, 0.0857], ["Ge", 0.7459, 0.2529, 0.0845], ["Ge", 0.4977, 0.507, 0.0838], ["Ge", 0.7451, 0.7521, 0.0819], ["Ge", 0.1287, 0.385, 0.0393], ["Ge", 0.3803, 0.1307, 0.05], ["Ge", 0.1161, 0.8666, 0.0453], ["Ge", 0.3727, 0.6263, 0.0381], ["Ge", 0.6214, 0.3815, 0.0418], ["Ge", 0.8777, 0.1305, 0.0439], ["Ge", 0.6231, 0.8816, 0.0364], ["Ge", 0.8701, 0.6308, 0.0376], ["Ge", 0.9777, 0.2759, 0.0023], ["Ge", 0.2676, 0.9845, 0.0163], ["Ge", 0.9775, 0.7773, 0.9968], ["Ge", 0.2693, 0.4854, 0.9934], ["Ge", 0.4713, 0.2732, 0.0055], ["Ge", 0.7772, 0.9966, 0.9988], ["Ge", 0.4661, 0.7827, 0.9962], ["Ge", 0.7613, 0.4807, 0.9966], ["O", 0.1302, 0.9403, 0.6789], ["O", 0.817, 0.1763, 0.8133], ["O", 0.4746, 0.1744, 0.886], ["Ta", 0.4452, 0.8128, 0.8965], ["Ta", 0.1757, 0.0792, 0.6502], ["O", 0.5217, 0.9311, 0.4743], ["O", 0.4872, 0.725, 0.5113], ["O", 0.7453, 0.7583, 0.4696], ["O", 0.3385, 0.0177, 0.648], ["Ta", 0.3831, 0.3435, 0.7241], ["O", 0.659, 0.1031, 0.6872], ["O", 0.9698, 0.4671, 0.4641], ["O", 0.4165, 0.1952, 0.7056], ["O", 0.3564, 0.8924, 0.9855], ["O", 0.2795, 0.4125, 0.6877], ["O", 0.0587, 0.7312, 0.7562], ["O", 0.7015, 0.3538, 0.7762], ["Ta", 0.0346, 0.959, 0.8503], ["Ta", 0.4928, 0.0732, 0.6727], ["O", 0.7412, 0.5119, 0.721], ["Ta", 0.377, 0.3076, 0.6052], ["Ta", 0.7845, 0.0145, 0.7147], ["O", 0.2229, 0.2494, 0.6165], ["O", 0.0349, 0.0595, 0.9023], ["O", 0.0073, 0.4381, 0.6583], ["O", 0.7912, 0.7163, 0.7813], ["Ta", 0.6018, 0.0318, 0.5733], ["O", 0.5387, 0.1974, 0.9649], ["O", 0.2912, 0.8098, 0.4677], ["Ho", 0.5426, 0.2659, 0.8251], ["Ta", 0.0866, 0.4639, 0.8228], ["Ta", 0.5903, 0.1027, 0.9226], ["O", 0.5145, 0.4322, 0.702], ["O", 0.0307, 0.7242, 0.9529], ["O", 0.5569, 0.9737, 0.6304], ["Ta", 0.3296, 0.098, 0.8721], ["O", 0.328, 0.5841, 0.7373], ["O", 0.2185, 0.5396, 0.9493], ["O", 0.7474, 0.0747, 0.9514], ["O", 0.8808, 0.8939, 0.9807], ["O", 0.2869, 0.6833, 0.6311], ["O", 0.1174, 0.1858, 0.6867], ["O", 0.5368, 0.1381, 0.5389], ["Ta", 0.6634, 0.7087, 0.824], ["O", 0.5802, 0.0826, 0.8069], ["Ta", 0.3965, 0.854, 0.5101], ["O", 0.01, 0.2188, 0.9532], ["Ta", 0.3918, 0.1817, 0.5053], ["O", 0.4784, 0.915, 0.5616], ["O", 0.678, 0.0758, 0.4377], ["O", 0.5276, 0.7199, 0.8603], ["O", 0.9236, 0.8902, 0.7154], ["Ho", 0.9745, 0.8876, 0.6387], ["O", 0.173, 0.0745, 0.8409], ["O", 0.422, 0.7874, 0.6845], ["Ho", 0.4149, 0.9731, 0.7869], ["Ta", 0.8601, 0.2898, 0.7739], ["O", 0.7723, 0.9732, 0.7712], ["O", 0.3768, 0.2969, 0.55], ["O", 0.0758, 0.0309, 0.611], ["Ta", 0.7093, 0.6867, 0.6106], ["O", 0.9144, 0.3793, 0.7265], ["O", 0.9705, 0.3435, 0.5429], ["O", 0.606, 0.3928, 0.8704], ["O", 0.7484, 0.6076, 0.8591], ["O", 0.9328, 0.2335, 0.616], ["O", 0.2468, 0.0585, 0.7629], ["O", 0.105, 0.5095, 0.7647], ["O", 0.8199, 0.2474, 0.4683], ["Ta", 0.153, 0.1282, 0.9347], ["Ta", 0.5452, 0.8026, 0.7221], ["O", 0.9169, 0.965, 0.46], ["O", 0.2576, 0.0065, 0.9146], ["O", 0.4803, 0.2024, 0.6302], ["O", 0.1026, 0.1246, 0.4409], ["O", 0.1628, 0.3227, 0.8325], ["Ta", 0.1858, 0.1886, 0.7936], ["O", 0.2705, 0.8125, 0.7708], ["O", 0.2234, 0.5898, 0.8226], ["Ho", 0.1015, 0.3589, 0.7141], ["O", 0.4862, 0.1707, 0.4602], ["O", 0.2505, 0.3042, 0.7575], ["O", 0.9082, 0.6404, 0.6981], ["O", 0.4993, 0.7434, 0.9462], ["O", 0.7028, 0.1491, 0.6005], ["O", 0.7826, 0.5532, 0.6339], ["O", 0.4808, 0.9786, 0.7211], ["Ta", 0.8812, 0.3752, 0.4987], ["O", 0.0698, 0.8135, 0.8663], ["O", 0.7094, 0.5068, 0.9461], ["O", 0.7071, 0.671, 0.5573], ["Ta", 0.733, 0.4659, 0.8917], ["Ta", 0.191, 0.6784, 0.5865], ["Ho", 0.6354, 0.6089, 0.4992], ["Ta", 0.9009, 0.7411, 0.74], ["O", 0.301, 0.7538, 0.8975], ["O", 0.4008, 0.9478, 0.855], ["O", 0.8728, 0.0009, 0.8593], ["O", 0.5499, 0.6972, 0.6267], ["O", 0.5238, 0.9585, 0.9224], ["O", 0.8402, 0.347, 0.8917], ["O", 0.3686, 0.3659, 0.9817], ["O", 0.2471, 0.2257, 0.9041], ["O", 0.1558, 0.5226, 0.577], ["Ta", 0.8028, 0.1875, 0.6411], ["O", 0.6375, 0.6053, 0.4291], ["O", 0.7211, 0.9638, 0.5457], ["O", 0.8624, 0.3675, 0.9848], ["O", 0.4103, 0.4567, 0.6201], ["O", 0.0384, 0.2187, 0.7717], ["O", 0.9343, 0.4012, 0.8086], ["Ta", 0.6055, 0.4834, 0.7497], ["O", 0.3606, 0.1738, 0.8193], ["O", 0.332, 0.034, 0.5115], ["O", 0.1321, 0.6317, 0.443], ["O", 0.6914, 0.1266, 0.8777], ["O", 0.4773, 0.3724, 0.7735], ["Ho", 0.4127, 0.8367, 0.6183], ["Ho", 0.129, 0.9202, 0.7439], ["Ta", 0.2187, 0.6484, 0.7709], ["O", 0.5024, 0.4813, 0.4753], ["O", 0.8381, 0.1596, 0.7332], ["Ho", 0.4141, 0.5862, 0.6721], ["O", 0.5927, 0.5814, 0.7948], ["O", 0.1866, 0.091, 0.9878], ["O", 0.6941, 0.8607, 0.7066], ["O", 0.022, 0.9532, 0.7955], ["Ho", 0.065, 0.3632, 0.5982], ["O", 0.0584, 0.7537, 0.6028], ["Ho", 0.7468, 0.9423, 0.4829], ["Ta", 0.8522, 0.472, 0.6788], ["O", 0.2695, 0.2593, 0.4746], ["O", 0.764, 0.3338, 0.6647], ["Ho", 0.8691, 0.1585, 0.9048], ["O", 0.5608, 0.6389, 0.7201], ["Ho", 0.1359, 0.6595, 0.9066], ["O", 0.6954, 0.8676, 0.8396], ["O", 0.5351, 0.816, 0.7785], ["O", 0.2872, 0.7846, 0.5557], ["Ta", 0.7332, 0.0257, 0.8222], ["O", 0.8007, 0.814, 0.6237], ["O", 0.0401, 0.5336, 0.8691], ["O", 0.7567, 0.4628, 0.5125], ["O", 0.8663, 0.0414, 0.663]]}, "definitions": "The barrier for holes is the channel's valence edge less the insulator's, and that for electrons is the insulator's conduction edge less the channel's. By our own rule, the glass's valence edge passes over one filled level for every 20 anions, which in oxides usually puts it 0.2 to 0.7 eV under the highest, and with nitrogen can put it further. Its conduction edge passes over up to as many empty levels that are spread over fewer than ten atoms.", "run_times": ["r²SCAN and HSE06 on the channel's crystal in our DFT code (8 atoms): 44 s on 16 vCPUs (Intel Xeon).", "melt, quench and vibrations of the glass with PET-MAD, 6 runs (96 atoms): 1,197 to 1,975 s each on 4 vCPUs (AMD EPYC).", "r²SCAN relaxation of the glass in our DFT code, 6 runs (96 atoms): 202 to 640 s each on 16 vCPUs (AMD EPYC, Intel Xeon).", "levels of the glass in our DFT code, once with HSE06 and twice with dielectric-dependent PBE0, 6 runs (96 atoms): 179 to 404 s each on 16 vCPUs (AMD EPYC, Intel Xeon).", "melt and quench of the insulator on the channel with PET-MAD, 10 runs (232 atoms): 652 to 1,073 s each on 16 vCPUs (AMD EPYC, Intel Xeon).", "r²SCAN relaxation of the stack in our DFT code, 10 runs (232 atoms): 427 to 1,250 s each on 16 vCPUs (AMD EPYC, Intel Xeon)."]}